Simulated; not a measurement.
{"material": "monolayer antimonene on Tl(10-10)", "family": "contacts to monolayer semiconductors", "design": {"channel": "antimonene", "contact": "Tl", "face": "(10-10)"}, "system": "monolayer antimonene on Tl(10-10)", "channel": "antimonene", "contact": "Tl", "contact_structure": "hcp", "contact_face": "(10-10)", "method": "One unstrained sheet on a slab of the contact, relaxed in r²SCAN+rVV10 by our DFT code, with 0.1 eV of Gaussian smearing, from a structure that the learned potential PET-MAD had chosen and relaxed. The free sheet's HSE06 band edges, with spin–orbit shifts from r²SCAN in VASP, are placed by the electrostatic potential at the sheet's innermost atoms. The values are the cells' weighted mean.", "check_against_measurements": {"summary": "Against published spectra of 18 monolayers on clean conductors (such as those of Bruix et al.), hole barriers were 0.20 eV off (root mean square, and 0.64 at worst), and the change from one channel to another 0.13 eV off, while three monolayer transistors' electron barriers (Xing et al. and Liu et al.) were 0.16 to 0.63 eV under the calculated ones. The change from one contact to another is much less sure: in those spectra it was 0.23 eV off, no better than predicting no change (0.20), and in devices, mostly of thicker flakes that were calculated as one sheet, it was 0.34 eV off against 0.42, a gain that rests on one laboratory's series, with only 5 of 14 large calculated changes measured at half their size or more. One more measured contact gave no result, as its relaxation didn't settle. A later comparison, with one spectrum each of MoSSe, WSSe, PtTe₂, phosphorene, arsenene and PbI₂ (such as that of Sakano et al.), was worse: their hole barriers were 0.38 eV off (0.73 for phosphorene), and a change of channel 0.41 eV, against 0.73 for predicting none. Beyond those, only the dichalcogenides of Mo and W, PtSe₂, InSe and GaSe were compared. The other properties, the metallic compounds and most of the other contacts weren't.", "properties": {"electron barrier": {"bar": "missed, with an error of 0.23 eV in a change of contact in spectra, against 0.20 for predicting no change, though it met the bar in devices and, over all the spectra, for a change of channel", "least_change_taken_as_resolved": "0.45 eV"}, "hole barrier": {"bar": "missed, with an error of 0.23 eV in a change of contact in spectra, against 0.20 for predicting no change, though it met the bar in devices and, over all the spectra, for a change of channel", "least_change_taken_as_resolved": "0.45 eV"}}, "failed": {"a barrier's change between two contacts, against spectra": "an error in a change of 0.23 eV, against a bar of 0.40 and 0.20 for predicting no change, though it beat that against devices"}}, "limits": "This is an ideal, clean and static contact to an undoped sheet, unlike a metal that is evaporated straight onto one. The free sheet's edges are moved rigidly, which leaves out the contact's screening of the gap and the mixing of their states. Barriers read from transistors can be far lower. Only pure Fe, Co and Ni have spin, and no charge density wave is looked for, though a contact's free top layer can relax into one. The sheet can shift one thin slab's work function by up to about 0.3 eV.", "definitions": "The electron barrier is the sheet's conduction edge less the Fermi level, and the hole barrier the Fermi level less its valence edge. The spacing is between the two facing planes of atoms. The work of separation parts the two without letting either relax.", "free_sheet": {"structure": "buckled honeycomb", "lattice_A": [4.071, 4.071], "ionisation_energy_eV": 4.9, "electron_affinity_eV": 3.431}, "values": {"electron_barrier_eV": 0.572, "hole_barrier_eV": 0.897, "work_function_of_slab_underside_eV": 3.669, "vacuum_level_change_on_adding_sheet_eV": 0.359, "rigid_work_of_separation_J_per_m2": 0.445, "spacing_between_outer_planes_A": 2.772}, "cells": [{"contact_thickness": "6 planes", "contact_strains": [0.0049, -0.0058], "area_A2": 114.8, "weight": 0.5, "values": {"electron_barrier_eV": 0.609, "hole_barrier_eV": 0.861, "work_function_of_slab_underside_eV": 3.747, "vacuum_level_change_on_adding_sheet_eV": 0.316, "rigid_work_of_separation_J_per_m2": 0.432, "spacing_between_outer_planes_A": 2.781}, "largest_force_eV_per_A": 0.018, "structure_from_learned_potential": {"cell_A": [[0.0, 7.051, 0.0], [-16.283, 0.0, 0.0], [0.0, 0.0, 25.349]], "symbols": ["Sb", "Sb", "Sb", "Sb", "Sb", "Sb", "Sb", "Sb", "Sb", "Sb", "Sb", "Sb", "Sb", "Sb", "Sb", "Sb", "Tl", "Tl", "Tl", "Tl", "Tl", "Tl", "Tl", "Tl", "Tl", "Tl", "Tl", "Tl", "Tl", "Tl", "Tl", "Tl", "Tl", "Tl", "Tl", "Tl", "Tl", "Tl", "Tl", "Tl", "Tl", "Tl", "Tl", "Tl", "Tl", "Tl", "Tl", "Tl", "Tl", "Tl", "Tl", "Tl"], "positions_A": [[-27.414, 5.238, 16.754], [-25.354, 6.431, 18.347], [-29.464, 8.739, 16.59], [-27.423, 9.843, 18.289], [-23.371, 5.205, 16.641], [-21.307, 6.322, 18.296], [-25.364, 8.733, 16.626], [-23.388, 9.945, 18.349], [-19.278, 5.216, 16.584], [-17.285, 6.352, 18.33], [-21.328, 8.761, 16.75], [-19.27, 9.993, 18.327], [-15.218, 5.213, 16.706], [-13.192, 6.463, 18.33], [-17.234, 8.742, 16.721], [-15.166, 9.888, 18.339], [-10.842, 3.505, 13.853], [-5.404, 3.562, 13.868], [-0.048, 3.531, 13.865], [-10.886, 0.042, 13.868], [-5.448, -0.019, 13.853], [0.041, -0.001, 13.868], [-8.201, 5.303, 13.036], [-2.688, 5.306, 13.036], [-13.542, 5.268, 13.015], [-8.086, 1.777, 13.04], [-2.738, 1.74, 13.013], [-13.606, 1.784, 13.039], [-10.855, 5.288, 10.824], [-5.428, 5.288, 10.824], [0.0, 5.288, 10.824], [-10.855, 1.763, 10.824], [-5.428, 1.763, 10.824], [0.0, 1.763, 10.824], [-8.141, 0.0, 10.039], [-2.714, 0.0, 10.039], [-13.569, 0.0, 10.039], [-8.141, 3.525, 10.039], [-2.714, 3.525, 10.039], [-13.569, 3.525, 10.039], [-10.855, 0.0, 7.846], [-5.428, 0.0, 7.846], [0.0, 0.0, 7.846], [-10.855, 3.525, 7.846], [-5.428, 3.525, 7.846], [0.0, 3.525, 7.846], [-8.141, 1.763, 7.0], [-2.714, 1.763, 7.0], [-13.569, 1.763, 7.0], [-8.141, 5.288, 7.0], [-2.714, 5.288, 7.0], [-13.569, 5.288, 7.0]]}, "structure_after_dft": {"cell_A": [[0.0, 7.051, 0.0], [-16.283, 0.0, 0.0], [0.0, 0.0, 25.349]], "symbols": ["Sb", "Sb", "Sb", "Sb", "Sb", "Sb", "Sb", "Sb", "Sb", "Sb", "Sb", "Sb", "Sb", "Sb", "Sb", "Sb", "Tl", "Tl", "Tl", "Tl", "Tl", "Tl", "Tl", "Tl", "Tl", "Tl", "Tl", "Tl", "Tl", "Tl", "Tl", "Tl", "Tl", "Tl", "Tl", "Tl", "Tl", "Tl", "Tl", "Tl", "Tl", "Tl", "Tl", "Tl", "Tl", "Tl", "Tl", "Tl", "Tl", "Tl", "Tl", "Tl"], "positions_A": [[-27.43, 5.206, 16.732], [-25.36, 6.402, 18.288], [-29.464, 8.719, 16.593], [-27.43, 9.834, 18.272], [-23.361, 5.196, 16.618], [-21.315, 6.311, 18.274], [-25.386, 8.721, 16.61], [-23.389, 9.92, 18.286], [-19.284, 5.194, 16.592], [-17.275, 6.341, 18.285], [-21.316, 8.731, 16.729], [-19.272, 9.96, 18.307], [-15.211, 5.199, 16.678], [-13.196, 6.432, 18.305], [-17.252, 8.725, 16.689], [-15.186, 9.874, 18.286], [-10.846, 3.51, 13.846], [-5.406, 3.574, 13.9], [-0.033, 3.542, 13.877], [-10.873, 0.053, 13.903], [-5.441, -0.012, 13.85], [0.028, 0.012, 13.872], [-8.192, 5.352, 13.001], [-2.691, 5.352, 13.005], [-13.544, 5.338, 12.988], [-8.091, 1.827, 13.002], [-2.734, 1.811, 12.986], [-13.6, 1.828, 13.006], [-10.855, 5.288, 10.898], [-5.428, 5.288, 10.898], [0.0, 5.288, 10.898], [-10.855, 1.763, 10.898], [-5.428, 1.763, 10.898], [0.0, 1.763, 10.898], [-8.141, 0.0, 9.974], [-2.714, 0.0, 9.974], [-13.569, 0.0, 9.974], [-8.141, 3.525, 9.974], [-2.714, 3.525, 9.974], [-13.569, 3.525, 9.974], [-10.855, 0.0, 7.883], [-5.428, 0.0, 7.883], [0.0, 0.0, 7.883], [-10.855, 3.525, 7.883], [-5.428, 3.525, 7.883], [0.0, 3.525, 7.883], [-8.141, 1.763, 7.032], [-2.714, 1.763, 7.032], [-13.569, 1.763, 7.032], [-8.141, 5.288, 7.032], [-2.714, 5.288, 7.032], [-13.569, 5.288, 7.032]]}}, {"contact_thickness": "8 planes", "contact_strains": [0.0049, -0.0058], "area_A2": 114.8, "weight": 0.5, "values": {"electron_barrier_eV": 0.536, "hole_barrier_eV": 0.934, "work_function_of_slab_underside_eV": 3.592, "vacuum_level_change_on_adding_sheet_eV": 0.401, "rigid_work_of_separation_J_per_m2": 0.457, "spacing_between_outer_planes_A": 2.763}, "largest_force_eV_per_A": 0.015, "structure_from_learned_potential": {"cell_A": [[0.0, 7.051, 0.0], [-16.283, 0.0, 0.0], [0.0, 0.0, 28.401]], "symbols": ["Sb", "Sb", "Sb", "Sb", "Sb", "Sb", "Sb", "Sb", "Sb", "Sb", "Sb", "Sb", "Sb", "Sb", "Sb", "Sb", "Tl", "Tl", "Tl", "Tl", "Tl", "Tl", "Tl", "Tl", "Tl", "Tl", "Tl", "Tl", "Tl", "Tl", "Tl", "Tl", "Tl", "Tl", "Tl", "Tl", "Tl", "Tl", "Tl", "Tl", "Tl", "Tl", "Tl", "Tl", "Tl", "Tl", "Tl", "Tl", "Tl", "Tl", "Tl", "Tl", "Tl", "Tl", "Tl", "Tl", "Tl", "Tl", "Tl", "Tl", "Tl", "Tl", "Tl", "Tl"], "positions_A": [[-16.574, 5.229, 19.803], [-14.512, 6.422, 21.395], [-18.624, 8.727, 19.647], [-16.573, 9.829, 21.335], [-12.531, 5.193, 19.686], [-10.469, 6.308, 21.346], [-14.514, 8.721, 19.67], [-12.542, 9.935, 21.399], [-8.431, 5.204, 19.644], [-6.438, 6.337, 21.391], [-10.479, 8.753, 19.803], [-8.425, 9.982, 21.39], [-4.371, 5.198, 19.764], [-2.346, 6.452, 21.389], [-6.391, 8.728, 19.78], [-4.323, 9.874, 21.401], [-10.839, 3.55, 16.945], [-5.482, 3.523, 16.952], [0.006, 3.495, 16.93], [-10.882, -0.03, 16.934], [-5.397, -0.006, 16.954], [-0.04, 0.03, 16.942], [-8.122, 5.298, 16.145], [-2.701, 5.259, 16.119], [-13.627, 5.296, 16.146], [-8.169, 1.73, 16.114], [-2.755, 1.779, 16.147], [-13.527, 1.769, 16.151], [-10.855, 5.288, 13.933], [-5.428, 5.288, 13.933], [0.0, 5.288, 13.933], [-10.855, 1.763, 13.933], [-5.428, 1.763, 13.933], [0.0, 1.763, 13.933], [-8.141, 0.0, 13.064], [-2.714, 0.0, 13.064], [-13.569, 0.0, 13.064], [-8.141, 3.525, 13.064], [-2.714, 3.525, 13.064], [-13.569, 3.525, 13.064], [-10.855, 0.0, 10.927], [-5.428, 0.0, 10.927], [0.0, 0.0, 10.927], [-10.855, 3.525, 10.927], [-5.428, 3.525, 10.927], [0.0, 3.525, 10.927], [-8.141, 1.763, 10.058], [-2.714, 1.763, 10.058], [-13.569, 1.763, 10.058], [-8.141, 5.288, 10.058], [-2.714, 5.288, 10.058], [-13.569, 5.288, 10.058], [-10.855, 1.763, 7.904], [-5.428, 1.763, 7.904], [0.0, 1.763, 7.904], [-10.855, 5.288, 7.904], [-5.428, 5.288, 7.904], [0.0, 5.288, 7.904], [-8.141, 3.525, 7.0], [-2.714, 3.525, 7.0], [-13.569, 3.525, 7.0], [-8.141, 0.0, 7.0], [-2.714, 0.0, 7.0], [-13.569, 0.0, 7.0]]}, "structure_after_dft": {"cell_A": [[0.0, 7.051, 0.0], [-16.283, 0.0, 0.0], [0.0, 0.0, 28.401]], "symbols": ["Sb", "Sb", "Sb", "Sb", "Sb", "Sb", "Sb", "Sb", "Sb", "Sb", "Sb", "Sb", "Sb", "Sb", "Sb", "Sb", "Tl", "Tl", "Tl", "Tl", "Tl", "Tl", "Tl", "Tl", "Tl", "Tl", "Tl", "Tl", "Tl", "Tl", "Tl", "Tl", "Tl", "Tl", "Tl", "Tl", "Tl", "Tl", "Tl", "Tl", "Tl", "Tl", "Tl", "Tl", "Tl", "Tl", "Tl", "Tl", "Tl", "Tl", "Tl", "Tl", "Tl", "Tl", "Tl", "Tl", "Tl", "Tl", "Tl", "Tl", "Tl", "Tl", "Tl", "Tl"], "positions_A": [[-16.588, 5.215, 19.731], [-14.51, 6.41, 21.285], [-18.626, 8.714, 19.574], [-16.581, 9.825, 21.246], [-12.532, 5.193, 19.596], [-10.474, 6.302, 21.248], [-14.526, 8.717, 19.589], [-12.548, 9.929, 21.283], [-8.433, 5.189, 19.574], [-6.43, 6.34, 21.273], [-10.468, 8.74, 19.728], [-8.426, 9.972, 21.312], [-4.354, 5.201, 19.672], [-2.352, 6.445, 21.31], [-6.419, 8.728, 19.682], [-4.341, 9.872, 21.276], [-10.834, 3.562, 16.902], [-5.456, 3.547, 16.882], [0.008, 3.534, 16.857], [-10.865, 0.01, 16.858], [-5.401, 0.02, 16.879], [-0.018, 0.038, 16.904], [-8.128, 5.334, 16.058], [-2.701, 5.318, 16.042], [-13.596, 5.336, 16.055], [-8.151, 1.79, 16.04], [-2.731, 1.81, 16.058], [-13.541, 1.812, 16.055], [-10.855, 5.288, 13.904], [-5.428, 5.288, 13.904], [0.0, 5.288, 13.904], [-10.855, 1.763, 13.904], [-5.428, 1.763, 13.904], [0.0, 1.763, 13.904], [-8.141, 0.0, 13.048], [-2.714, 0.0, 13.048], [-13.569, 0.0, 13.048], [-8.141, 3.525, 13.048], [-2.714, 3.525, 13.048], [-13.569, 3.525, 13.048], [-10.855, 0.0, 10.994], [-5.428, 0.0, 10.994], [0.0, 0.0, 10.994], [-10.855, 3.525, 10.994], [-5.428, 3.525, 10.994], [0.0, 3.525, 10.994], [-8.141, 1.763, 10.13], [-2.714, 1.763, 10.13], [-13.569, 1.763, 10.13], [-8.141, 5.288, 10.13], [-2.714, 5.288, 10.13], [-13.569, 5.288, 10.13], [-10.855, 1.763, 8.06], [-5.428, 1.763, 8.06], [0.0, 1.763, 8.06], [-10.855, 5.288, 8.06], [-5.428, 5.288, 8.06], [0.0, 5.288, 8.06], [-8.141, 3.525, 7.128], [-2.714, 3.525, 7.128], [-13.569, 3.525, 7.128], [-8.141, 0.0, 7.128], [-2.714, 0.0, 7.128], [-13.569, 0.0, 7.128]]}}], "run_times": ["starting structure from the learned potential PET-MAD, 2 runs (52 to 64 atoms): 33 to 36 s each on 16 vCPUs (AMD EPYC).", "r²SCAN+rVV10 relaxation in our DFT code, 2 runs (52 to 64 atoms): 383 to 1,601 s each on 16 vCPUs (Intel Xeon).", "r²SCAN+rVV10 single point in our DFT code, 2 runs (52 to 64 atoms): 144 to 203 s each on 16 vCPUs (AMD EPYC).", "r²SCAN+rVV10 single points on the whole and its two parts in our DFT code, 2 runs (52 to 64 atoms): 118 to 181 s each on 16 vCPUs (AMD EPYC, Intel Xeon)."]}